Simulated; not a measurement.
{"material": "A free film of polar orthorhombic (Pca2₁) ZrO2 with (001) faces, 4 layers of cations thick, at its crystal's own lattice, with 2 × (O replaced by 2 F) on each face of the cell", "series": ["A free film of polar orthorhombic (Pca2₁) ZrO2 with (001) faces, 4 layers of cations thick, at its crystal's own lattice, with both faces ended alike. What changes is the ending.", "A free film of polar orthorhombic (Pca2₁) ZrO2 with (001) faces, at its crystal's own lattice, with 2 × (O replaced by 2 F) on each face of the cell. What changes is the thickness.", "A free film of a compound in the phase polar orthorhombic (Pca2₁) with (001) faces, 4 layers of cations thick, at its crystal's own lattice, with 2 × (O replaced by 2 F) on each face of the cell. What changes is the compound.", "A free film of ZrO2 with faces that come from the fluorite cube's {100}, 4 layers of cations thick, at its crystal's own lattice, with 2 × (O replaced by 2 F) on each face of the cell. What changes is the phase and its face."], "method": "Plane-wave PAW DFT in VASP 6.6.1, with static nuclei and a 600 eV cutoff, on a neutral periodic film of Zr8O12F8 with 14 Å of vacuum and a dipole correction. It was cut from the crystal's r²SCAN+rVV10 structure (indexed on a cell of 5.273, 5.062 and 5.085 Å at 90.0°, 90.0° and 90.0°), with a face of 5.062 × 5.273 Å at 90.0°. Energies are on a 2×2 k-mesh that is shifted off Γ. Levels are on a 2×2 one with Γ, which can miss a band's edge, and so are HSE06's energies, as differences from r²SCAN+rVV10's. One-shot HSE06 is HSE06's energy and levels on r²SCAN+rVV10's orbitals, without self-consistency. There is no vibrational energy, substrate or electrode. The learned potential PET-MAD, with an electrostatic term of ours, relaxed 1038 arrangements of a face on 1 cut of the crystal, with the inside held, and then 48 whole films. With its steps, r²SCAN+rVV10 relaxed 2 structures, and this is the lowest. The others ended +0.00 eV from it. One that only DFT keeps may have little or no barrier against leaving its phase. No larger cell was searched, and no other phase unless the film fell into it. Every atom was free, with no symmetry. The other functionals' values are single points on that structure and on its crystal's. By our own marks, a film keeps its phase if at most a twentieth of its middle layers' bonds break, as few are new, and as vectors they lie within 0.35 Å of the crystal's on average. A bond that moves by over 1.2 Å counts as broken.", "known_errors": ["We have no measured energy for this sort of ending.", "The crystals' ionisation energies in HSE06, one-shot or self-consistent, against 9 from photoemission on oxides and GaN: 7% off on average (our mark is 10%), and 3 are too large in size; the changes between them are 71% off (mark 50%), and 24 of 27 go the right way. This missed our marks.", "A search with twice the effort, from another seed, found a lower form, by over 0.02 J/m², in 3 of 34 films with an ending or moved ions that keep their phase. The largest gain was 0.09 J/m², or 8% of their mean surface energy.", "The records give the forms so found, but a film with no such start may have missed as much.", "In PBEsol, Quantum ESPRESSO's energies for each area differ from VASP's by 1.1% on average, in 82 of our bare films.", "On average over the 319 of our bare ZrO2 films that had both, one-shot HSE06 differs from self-consistent HSE06 by 0.2% in the energy for each area, +0.05 eV (+0.6%) in the ionisation energy and +0.12 eV (+2.4%) in the gap."], "doubts": ["Some of these results are doubtful; see the notes after them."], "thickness_at_the_crystal's_density_nm": 1.02, "r²SCAN+rVV10_phase": "Of the 42 bonds that its middle has as cut, it has broken 4, and it has made 2 new. As vectors they lie 0.65 Å from the crystal's. The coordination there is 6.7. So it has left its phase, as it was cut. Of the compound's crystals that we calculated, each turned and strained to fit, the nearest to its middle is monoclinic (P2₁/c), with the atoms a root-mean-square 0.20 Å off, and the next is non-polar orthorhombic (Pbcn), at 0.29 Å. That is no close fit.", "energies": {"about": "The film's energy over that of its crystal and the gases, for the area of its two faces, so it's their mean. The cell takes up 8 HF and gives off 4 H2O, as free molecules at 0 K.", "excess_energy_J_per_m2": {"r²SCAN+rVV10": -1.43, "r²SCAN": -1.585, "PBEsol": -1.369, "LDA": -1.541, "one-shot HSE06": -1.502, "HSE06": -1.508}, "the_compound's_usual_phase": "monoclinic (P2₁/c)", "the_film's_energy_over_that_phase's_crystal_and_the_gases_meV_per_cation": {"r²SCAN+rVV10": -560.9, "r²SCAN": -610.4, "PBEsol": -518.0, "LDA": -601.9, "one-shot HSE06": -563.4, "HSE06": -565.3}, "its_own_crystal's_part_of_that_meV_per_cation": {"r²SCAN+rVV10": 34.8, "r²SCAN": 50.0, "PBEsol": 52.3, "LDA": 40.1, "one-shot HSE06": 62.4, "HSE06": 62.7}, "coverage": "7.49 × (O replaced by 2 F) per nm²", "energy_of_the_change_from_the_bare_film_eV": {"for": "each (O replaced by 2 F)", "r²SCAN+rVV10": -2.627, "r²SCAN": -2.528, "PBEsol": -2.311, "LDA": -2.716, "one-shot HSE06": -2.346, "HSE06": -2.35, "methods_agree_on_the_sign": "yes"}}, "r²SCAN+rVV10_stress": {"about": "The film's stress beyond its crystal's, as the mean of its two faces. It's positive where a face would shrink, and x is along the cell's first axis.", "excess_stress_N_per_m": {"xx": -2.58, "yy": -3.52, "xy": 0.01}}, "r²SCAN+rVV10_polarisation": {"the_crystal's_bound_charge_by_formal_charges": "0.91 e on each face of the cell (55 μC/cm²), positive on the bottom"}, "levels_eV": {"the_top's_vacuum_over_the_bottom's": {"r²SCAN+rVV10": 0.0, "r²SCAN": 0.0, "PBEsol": 0.0, "LDA": 0.0, "HSE06": 0.0}, "about_the_edges": "Against the vacuum beside each face. The film's own edges are its last filled and first empty levels, wherever in the film they lie.", "the_film's_own_edges": {"r²SCAN+rVV10": {"top": {"ionisation_energy": 7.93, "electron_affinity": 3.38}, "bottom": {"ionisation_energy": 7.93, "electron_affinity": 3.39}, "gap": 4.55}, "one-shot HSE06": {"top": {"ionisation_energy": 8.67, "electron_affinity": 2.9}, "bottom": {"ionisation_energy": 8.68, "electron_affinity": 2.9}, "gap": 5.77}, "HSE06": {"top": {"ionisation_energy": 8.7, "electron_affinity": 3.01}, "bottom": {"ionisation_energy": 8.7, "electron_affinity": 3.02}, "gap": 5.68}}}, "r²SCAN+rVV10_structure": {"about": "Coordinations are Hoppe's effective ones, with their weighted bond lengths. An anion's charge is Bader's, with its hydrogens'. A face's anions are those down to 1.2 Å under its outer layer of cations.", "space_group_within_0.05_A": "P2_1/c", "its_cut_leaves_two_like_faces": false, "the_crystal": {"coordination": 6.8, "bond_A": 2.148, "bader_charge_e": 2.68, "anions": ["4 O on 3 cations at 2.12 Å, -1.33 e", "4 O on 4 cations at 2.19 Å, -1.35 e"]}, "layers_of_cations_from_the_top": {"coordination": [6.9, 6.7, 6.7, 6.9], "bond_A": [2.096, 2.13, 2.13, 2.096], "bader_charge_e": [2.78, 2.68, 2.68, 2.78]}, "spacings_between_them_A": [2.823, 2.349, 2.822], "their_changes_from_the_crystal's_percent": [11.0, -7.6, 11.0], "each_face's_anions_and_any_foreign_ones_inside": {"top": ["4 F on 2 cations at 2.12 Å, -0.75 e", "2 O on 3 cations at 2.08 Å, -1.29 e"], "bottom": ["4 F on 2 cations at 2.12 Å, -0.75 e", "2 O on 3 cations at 2.08 Å, -1.29 e"]}, "cell_A": [[5.062, 0.0, 0.0], [0.0, 5.273, 0.0], [0.0, 0.0, 24.5]], "fractional_positions": {"F": "0.9505 0.8776 0.7134; 0.0494 0.3776 0.7134; 0.4619 0.9708 0.6916; 0.5380 0.4709 0.6916; 0.9619 0.0497 0.3084; 0.0381 0.5497 0.3083; 0.4507 0.1430 0.2866; 0.5494 0.6430 0.2866", "Zr": "0.7903 0.1728 0.6631; 0.2096 0.6728 0.6631; 0.7118 0.5073 0.5479; 0.2882 0.0073 0.5479; 0.2118 0.5132 0.4521; 0.7882 0.0132 0.4521; 0.2904 0.8479 0.3369; 0.7097 0.3479 0.3369", "O": "0.0449 0.9727 0.6162; 0.9551 0.4727 0.6162; 0.5581 0.1967 0.5937; 0.4417 0.6967 0.5937; 0.9972 0.7425 0.5090; 0.0028 0.2425 0.5090; 0.4972 0.2779 0.4910; 0.5028 0.7779 0.4910; 0.0582 0.8238 0.4063; 0.9420 0.3237 0.4063; 0.5449 0.0480 0.3838; 0.4551 0.5480 0.3838"}}, "notes_on_the_results": {"doubts": ["This film has left the phase that it was cut from, so its values are those of what it became, and its energy for each area isn't that phase's surface energy. ", "The bare film leaves this phase, so the energy of the change from it includes that, and is only rough. "]}, "run_times": ["a crystal's r²SCAN+rVV10 relaxation in VASP, with steps from PET-MAD, 10 runs (12 to 24 atoms): 274 to 1,537 s each on 16 vCPUs (AMD EPYC, Intel Xeon).", "a search of the faces with the learned potential PET-MAD, 5 runs (24 to 28 atoms): 179 to 666 s each on 16 vCPUs (AMD EPYC, Intel Xeon).", "a film's r²SCAN+rVV10 relaxation in VASP, with steps from PET-MAD, 10 runs (24 to 28 atoms): 262 to 2,193 s each on 16 vCPUs (AMD EPYC, Intel Xeon).", "relaxations with the learned potential PET-MAD, 2 runs (24 to 28 atoms): 35 to 38 s each on 8 vCPUs (Intel Xeon).", "a film's single points in VASP, in r²SCAN+rVV10, r²SCAN, PBEsol and the LDA, with Bader's charges by critic2, 2 runs (24 to 28 atoms): 291 to 350 s each on 16 vCPUs (AMD EPYC).", "a film's one-shot HSE06 single point in VASP, after one in r²SCAN+rVV10, 2 runs (24 to 28 atoms): 175 to 859 s each on 16 vCPUs (AMD EPYC, Intel Xeon).", "a film's HSE06 single point in VASP, after one in r²SCAN+rVV10, 2 runs (24 to 28 atoms): 1,262 to 1,882 s each on 16 vCPUs (Intel Xeon).", "a crystal's single points in VASP, in r²SCAN+rVV10, r²SCAN, PBEsol and the LDA, with Bader's charges by critic2 (12 atoms): 222 s on 8 vCPUs (AMD EPYC).", "a crystal's one-shot HSE06 single point in VASP, after one in r²SCAN+rVV10, 3 runs (12 atoms): 152 to 197 s each on 8 vCPUs (AMD EPYC).", "a crystal's HSE06 single point in VASP, after one in r²SCAN+rVV10 (12 atoms): 718 s on 16 vCPUs (AMD EPYC).", "a crystal's single points in VASP, in r²SCAN+rVV10, r²SCAN, PBEsol and the LDA, with Bader's charges by critic2, 2 runs (12 atoms): 179 to 240 s each on 16 vCPUs (AMD EPYC).", "a crystal's HSE06 single point in VASP, after one in r²SCAN+rVV10, 2 runs (12 atoms): 1,148 to 1,197 s each on 32 vCPUs (AMD EPYC).", "a crystal's r²SCAN+rVV10 relaxation in VASP, with steps from PET-MAD, 2 runs (12 atoms): 330 to 446 s each on 8 vCPUs (Intel Xeon).", "a molecule's r²SCAN+rVV10 relaxation in VASP, and its single points in the other functionals, 2 runs (2 to 3 atoms): 457 to 496 s each on 16 vCPUs (AMD EPYC)."]}